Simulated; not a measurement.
{"formula": "BiAlF6", "space_group": "R-3", "property": "Seebeck coefficient against doping and temperature", "of": {"carriers": "electrons"}, "method": {"name": "Boltzmann equation at a constant relaxation time, on HSE06's bands with spin–orbit coupling, as our own script fitted them to its levels and r²SCAN's", "program": "The DFT code and BoltzTraP2 26.3.1", "known_error": "In our only tests with gaps over 1 eV in r²SCAN, on three oxides and TiCoSb, whose gaps reach 2.2 eV, it fell short of all 14 measured coefficients, typically by a third."}, "notes": ["BoltzTraP2 interpolated the bands from 77 k-points that symmetry leaves distinct, and misses further points near the edges by about 1 meV.", "Each mass is that of one parabolic band with as many electrons and the same conductivity or Seebeck coefficient.", "The values without an axis are for grains of all orientations side by side.", "While one sign of carrier conducts, the coefficient depends on how the relaxation time changes with energy, and not on its length. The second set of values has scattering in proportion to the density of states, which in doped crystals missed measurements by more, nearly always falling short, and sometimes had the wrong sign.", "Doping only moves the Fermi level in the static crystal's bands, which is crude at 10²¹ per cm³. Phonon drag and polarons are left out, and whether the crystal can be so doped or so heated isn't calculated.", "The remaining notes are on the crystal's structure and ground state.", "Without spin–orbit coupling, the gap in r²SCAN of a compound of Pb, Bi or Po can be far wider than the real one, as it is in PbTe and Bi₂Te₃.", "With spin–orbit coupling a gap in r²SCAN is usually too narrow, so it needn't be nearer the real one than the gap without."], "caution": "Some of these results are doubtful; see the notes after them.", "values": {"net_doping_per_cm3": [1e+18, 1e+19, 1e+20, 1e+21], "seebeck_coefficient_microvolt_per_K": {"300 K": [-775, -577, -379, -186], "600 K": [-818, -620, -421, -221], "900 K": [-830, -632, -433, -231]}, "seebeck_coefficient_with_scattering_by_density_of_states_microvolt_per_K": {"300 K": [-711, -513, -316, -130], "600 K": [-785, -586, -388, -190], "900 K": [-809, -611, -412, -211]}, "seebeck_coefficient_by_axis_microvolt_per_K": {"a": {"300 K": [-777, -579, -381, -188], "600 K": [-819, -621, -422, -221], "900 K": [-830, -632, -433, -231]}, "c": {"300 K": [-773, -574, -377, -184], "600 K": [-817, -619, -420, -220], "900 K": [-829, -631, -432, -230]}}, "conductivity_over_relaxation_time_1e18_per_ohm_m_s": {"300 K": [0.0046, 0.046, 0.45, 4.1], "600 K": [0.0026, 0.026, 0.26, 2.4], "900 K": [0.0017, 0.017, 0.17, 1.6]}, "conductivity_over_relaxation_time_by_axis_1e18_per_ohm_m_s": {"a": {"300 K": [0.0039, 0.039, 0.39, 3.5], "600 K": [0.0023, 0.023, 0.22, 2.1], "900 K": [0.0015, 0.015, 0.15, 1.4]}, "c": {"300 K": [0.0059, 0.059, 0.58, 5.2], "600 K": [0.0033, 0.033, 0.32, 3.0], "900 K": [0.0022, 0.022, 0.22, 2.0]}}, "fermi_level_above_the_conduction_band_bottom_eV": {"300 K": [-0.18, -0.12, -0.06, 0.01], "600 K": [-0.41, -0.29, -0.17, -0.05], "900 K": [-0.66, -0.48, -0.3, -0.12]}, "conductivity_mass_in_electron_masses": {"300 K": [6.1, 6.2, 6.2, 6.9], "600 K": [11, 11, 11, 12], "900 K": [16, 16, 16, 17]}, "seebeck_mass_in_electron_masses": {"300 K": [8.9, 8.9, 8.8, 8.5], "600 K": [6.2, 6.2, 6.1, 5.7], "900 K": [4.5, 4.5, 4.5, 4.2]}, "highest_power_factor_over_relaxation_time_1e10_W_per_m_K2_s": {"300 K": 14, "600 K": 12, "900 K": 8.7}, "doping_at_that_power_factor_per_cm3": {"300 K": 1e+21, "600 K": 1e+21, "900 K": 1e+21}, "seebeck_coefficient_at_that_power_factor_microvolt_per_K": {"300 K": -186, "600 K": -221, "900 K": -231}, "gap_of_these_bands_eV": 6.04}, "structure": {"cell": {"a": 5.199, "c": 14.19}, "sites": [["Bi", "3a", 0, 0, 0], ["Al", "3b", 0, 0, 0.5], ["F", "18f", 0.0044, 0.2856, 0.5739]], "relaxed_in": "r²SCAN", "starting_structure": "a calculated one from the Alexandria database"}, "ground_state": {"method": "r²SCAN", "program": "dft", "energy_above_hull_meV_per_atom": 52, "magnetic_order": "none"}, "notes_on_the_results": {"notes": ["The electrons are so heavy that they may hop rather than move in bands, which the calculation assumes.", "The bands are r²SCAN's, corrected by a fit to HSE06's own levels at 57 k-points. Near the edges the fit misses a point that is left out of it by about 1 meV, on average.", "The bands have a gap of 6.04 eV, against a gap of 5.08 eV in r²SCAN with spin–orbit coupling.", "Within 0.3 eV of their bottom, the conduction bands have minima at the zone-boundary point k = (0.5, 0, 0.5) (3 valleys) and at the zone-boundary point k = (0, 0, 1.5) (one valley, 0.03 eV higher). Here k is in the reciprocal axes of the conventional cell. Valleys with a barrier of under 15 meV between them count as one.", "The highest power factor is sought among the dopings of 10¹⁷ to 10²¹ per cm³ that give the coefficient the carriers' own sign, and leave the Fermi level within 0.5 eV of the gap. At 300, 600 and 900 K it is still rising at one of those limits."]}, "run_times": {"this_property": ["r²SCAN+SOC single point with band energies, 3 runs (8 atoms, 98 k-points): from 7 s (bands at 21 k-points) to 8 s (bands at 36 k-points) on 16 vCPUs (AMD EPYC), summing to 23 s.", "r²SCAN+SOC single point with band energies (8 atoms, 98 k-points, bands at 14 k-points): 14 s on 4 vCPUs (Intel Xeon).", "Gaussian-process model of a hybrid's correction to the bands, 3 runs: 1 to 2 s each on 4 vCPUs (AMD EPYC), summing to 4 s.", "HSE06+SOC single point with band energies, 2 runs (8 atoms, 4×4×4 k-mesh, light settings): 50 s (bands at 19 k-points) and 55 s (bands at 24 k-points) on 16 vCPUs (AMD EPYC).", "BoltzTraP2, band interpolation and Boltzmann transport (8 atoms, 2 bands, 77 irreducible k-points): 4 s on 4 vCPUs (AMD EPYC).", "BoltzTraP2, band interpolation and search for valleys (8 atoms, 2 bands, 77 irreducible k-points): 2 s on 4 vCPUs (AMD EPYC).", "Together these used 36 vCPU-minutes."]}}